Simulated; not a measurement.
{"formula": "K2PtBr6", "space_group": "Fm-3m", "property": "relaxed structure and formation energy", "method": {"name": "r²SCAN+rVV10", "program": "dft", "known_error": "On compounds with a large volume per atom in our tests, it missed measured formation enthalpies by 0.06 eV per atom and volumes by 1.7% on average. Its competing phases and elements may have used one too. Put on one zero, their energies agreed within 0.13 meV per atom in nine of ten, but about one magnetic run in fifty ended in another state."}, "notes": ["A learned potential took the relaxation's first steps, and DFT finished it. No distortion of lower symmetry was looked for, except any that an order of spins or orbitals brings, so the crystal may be unstable against one.", "The values with spin–orbit coupling rest on a further run, with no atom moved. All the others leave it out.", "The hull is built from a list of measured and predicted phases of these elements, in the same method. Most of those were relaxed by a learned potential and then loosely by DFT, which in a few left the potential's cell as it was.", "In our tests the cohesive energies of 22 transition metals missed by 0.4 eV per atom on average, and a compound carries its elements' errors in proportion.", "The formation energy is relative to bcc K, fcc Pt and solid Br₂.", "In our tests on compounds of Rh, Ir, Pd, Pt or Au with oxygen or a halogen, the gap in r²SCAN+rVV10 was typically 30 to 50% narrower than HSE06's, which may itself be too wide."], "structure": {"cell": {"a": 10.227}, "sites": [["K", "8c", 0.25, 0.25, 0.25], ["Pt", "4a", 0, 0, 0], ["Br", "24e", 0.2422, 0, 0]], "relaxed_in": "r²SCAN+rVV10", "before_relaxation": {"source": "a measured one from the Crystallography Open Database", "space_group": "Fm-3m", "cell": {"a": 10.35}, "sites": [["K", "8c", 0.25, 0.25, 0.25], ["Pt", "4a", 0, 0, 0], ["Br", "24e", 0.24, 0, 0]]}}, "values": {"formation_energy_eV_per_atom": -1.144, "energy_above_hull_meV_per_atom": 0, "cohesive_energy_eV_per_atom": 3.02, "band_gap_eV": 1.22, "gap_is_direct": false, "least_direct_gap_eV": 1.24, "density_g_per_cm3": 4.67, "volume_Å3_per_atom": 29.71, "magnetic_order": "none", "formation_energy_with_spin_orbit_eV_per_atom": -1.141, "band_gap_with_spin_orbit_eV": 1.17, "least_direct_gap_with_spin_orbit_eV": 1.27, "dimensions_of_bonding": 3, "is_polar": false, "nearest_neighbours_Å": {"Pt–Br": 2.48, "K–Br": 3.62}, "neighbours": {"K": "12 Br at 3.62 Å [KBr₁₂ cuboctahedron]", "Pt": "6 Br at 2.48 Å [PtBr₆ octahedron]", "Br": "1 Pt at 2.48 Å and 4 K at 3.62 Å"}, "lowest_mixture_of_other_formulas": [{"formula": "PtBr4", "space_group": "Pbca", "share_of_atoms": 0.556, "formation_energy_eV_per_atom": -0.318, "structure_is_by_analogy": true}, {"formula": "KBr", "space_group": "Fm-3m", "share_of_atoms": 0.444, "formation_energy_eV_per_atom": -1.979, "structure_is_from": "the Materials Project"}], "energy_above_that_mixture_meV_per_atom": -88}, "measured": ["Measured at an unlisted temperature: a = 10.350 Å (Wyckoff, The Structure of Crystals, second edition, 1931; COD 5910135). Cells that old were often given in kX units, and so may be 0.2% too short. The relaxed volume is 3.5% smaller. In the measured cell, the relaxed fractional coordinates put every atom within 0.03 Å of its measured place.", "The measured bulk modulus is 15.2 GPa, by Brillouin scattering and ultrasound (quoted by Naceur et al., Scientific Reports, 2022).", "The measured highest infrared-active phonon that isn't an LO mode is 251 cm⁻¹, at room temperature, by infrared spectroscopy (Parker et al., Inorganic Chemistry, 2022).", "The measured elastic constants are C₁₁ = 21.6 GPa, C₁₂ = 12 GPa and C₄₄ = 8.5 GPa, by Brillouin scattering and ultrasound (quoted by Naceur et al., Scientific Reports, 2022).", "Measured: density 4.66 g/cm³.", "Measured: formation enthalpy -1040 kJ/mol, or -1.198 eV/atom (single crystal, 298 K).", "Measured: formation enthalpy -1040 kJ/mol (single crystal, 298 K).", "Measured: volume 30.80 Å³/atom (diffraction)."], "notes_on_the_results": {"notes": ["Another structure of this formula, one built by analogy with a form of K₂PtI₆, in space group P4/mnc, lies 4 meV per atom below the crystal, which counts as a tie, and has nearly the same volume.", "The relaxed crystal is itself among the listed phases, one from the Materials Project, and the Materials Project or the COD lists a sample in its space group.", "No moments survive from a start with parallel spins.", "The band gap is indirect, from Γ to X. The least direct gap lies at X."]}, "run_times": {"relaxation_and_ground_state": ["r²SCAN+rVV10 single point, 3 runs (9 atoms): from 6 s (3×3×3 k-mesh) to 8 s (5×5×5 k-mesh) on 4 vCPUs (AMD EPYC), summing to 22 s.", "r²SCAN+rVV10 relaxation (9 atoms, 3×3×3 k-mesh, 5 steps): 11 s on 4 vCPUs (AMD EPYC).", "r²SCAN+rVV10 single point with band energies, 2 runs (9 atoms, 4×4×4 k-mesh): 8 s (bands at 21 k-points) and 8 s (bands at 5 k-points) on 4 vCPUs (AMD EPYC).", "r²SCAN+rVV10+SOC single point with band energies (9 atoms, 3×3×3 k-mesh, bands at 7 k-points): 6 s on 16 vCPUs (AMD EPYC).", "Together these used 4.9 vCPU-minutes."]}}